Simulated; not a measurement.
{"formula": "CdSe2O5", "space_group": "C2/c", "property": "band gap", "method": {"name": "HSE06, without phonons or spin–orbit coupling, but for the values that name the coupling", "program": "dft"}, "notes": ["HSE06's band edges were sought on its k-mesh, at points where the ground state's bands lie at or near their edges, and where its own levels pointed to a narrower gap. So a place that symmetry doesn't fix is usually taken from those bands, and is only rough.", "Coordinates of k are in the reciprocal axes of the conventional cell."], "structure": {"cell": {"a": 8.116, "b": 11.36, "c": 6.063, "beta": 119.63}, "sites": [["Cd", "4e", 0, 0.0869, 0.25], ["Se", "8f", 0.1449, 0.3576, 0.1197], ["O", "4e", 0, 0.4149, 0.25], ["O", "8f", 0.1596, 0.0657, 0.6826], ["O", "8f", 0.2002, 0.2212, 0.2302]], "relaxed_in": "r²SCAN", "starting_structure": "a measured one from the Crystallography Open Database"}, "values": {"band_gap_eV": 4.56, "gap_type": "indirect", "valence_top_at": "near k = (0.45, 0.03, 0.15)", "conduction_bottom_at": "Γ", "least_direct_gap_eV": 4.7, "least_direct_gap_at": "near k = (0.29, 0, 0.15)", "band_gap_with_spin_orbit_eV": 4.55}, "ground_state": {"method": "r²SCAN", "program": "dft", "energy_above_hull_meV_per_atom": 0, "band_gap_eV": 3.58, "magnetic_order": "none"}, "notes_on_the_results": {"notes": ["The gap with spin–orbit coupling is HSE06's, less the 0.01 eV that the coupling takes from the gap in r²SCAN on this structure."], "on_the_method": {"known_error": "In our tests on crystals other than halides to which it gave 4 to 6 eV, HSE06 missed 14 measured band gaps by 0.4 eV on average, nearly always too narrow, and 28 edges of absorption by as much, either way."}}, "run_times": {"this_property": ["HSE06 single point with band energies (16 atoms, 3×3×3 k-mesh, bands at 8 k-points): 30 s on 16 vCPUs (AMD EPYC).", "r²SCAN+SOC single point with band energies (16 atoms, 45 k-points, with a search for the band edges over many further k-points): 13 s on 16 vCPUs (AMD EPYC).", "Together these used 11 vCPU-minutes.", "Of these, the runs added for a study of the band edges with spin–orbit coupling (methods run: r²SCAN+SOC) used 3.5 vCPU-minutes.", "A calculation may also rest on runs that weren't added for it."]}}